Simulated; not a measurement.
{"series": "Protons in whole cells of amorphous oxides with In:M:Zn = 3:1:2", "what_changes": "the cation M, with the O that keeps every cation fully oxidised, and the cells' size and rate of cooling where the members' names differ in them. Size alone can do as much as a cation, since In-rich cells of 60 metal atoms quenched 2 to 3% denser than those of 72. Films of In, Ga and Zn alone, but for In₂O₃ in its smaller cells, were quenched by another version of the learned potential", "about": "These values are gathered from the members' own records, and the series may have further members that aren't given here. A pair of members is compared in the methods that have both. The methods disagree on it if two put it in opposite orders, each by more than any stated margin, and it's otherwise too close to tell if one is within that margin. Signs are counted likewise. A percentage is null where the mean size is within the margin. Agreement between methods doesn't show that they're right.", "quantities": [{"quantity": "the mean over cells of the level (+1/−1) between a cell's lowest forms, with H⁻ alone at −1, from the conduction edge, in eV", "methods_and_checks": [{"for": ["In:Al:Zn = 3:1:2, in cells of 154 atoms, cooled at 30 K/ps", "In:Si:Zn = 3:1:2, in cells of 145 atoms, cooled at 30 K/ps", "In:Sn:Zn = 3:1:2, in cells of 145 atoms, cooled at 30 K/ps", "In:Hf:Zn = 3:1:2, in cells of 145 atoms, cooled at 30 K/ps"], "about": "Plane-wave PAW DFT, in periodic amorphous cells of 52 to 72 metal atoms that a learned potential quenched and r²SCAN relaxed. r²SCAN found the structures, and the hybrids are single points there. DD-PBE0 has 1/ε∞ of exact exchange, and HISS is a double range-separated hybrid. \"HSE06, relaxed\" is no single point, but has each structure converged again in HSE06. The hybrids ran only at each cell's weightiest sites and saddles, of which there are mostly 10 to 25. The film wasn't annealed about the proton. At −1, H may be H⁻ on metal, or a hydroxyl beside two electrons that metals trap, which in In–Ga–Zn oxides is usually the lower. The methods share their cells, so they can agree on a difference that is only the cells' scatter, and the margin is only about one standard error of a difference. A formation energy has the Fermi level at the same method's conduction edge, with the atoms at rest, counts O from ½O₂ and H from ½H₂, and has Kumagai and Oba's correction for a charge's images, as the mean over the cell's converged structures at that charge. The level is the Fermi level at which the lowest forms that were found at the two charges tie, wherever they lie in the cell. It's counted from that edge, so one in the gap is negative. Nothing that this method gives for defects in this film has been checked against measurements. Against six measured amorphous oxides with Sn or Mg, HSE06's gaps were on average 31% too narrow, and HISS's and DD-PBE0's 12 and 15% off (root mean squares). What follows is of the same method in oxides of In, Ga and Zn alone. We found no measured thermodynamic level or formation energy of this defect in an amorphous film, so those and their trends with composition are unchecked. r²SCAN and HSE06 make H a shallow donor in crystalline ZnO, In₂O₃ and β-Ga₂O₃, as H or muonium is observed to be, while DD-PBE0 and HISS put its (+1/−1) level 0.3 eV under β-Ga₂O₃'s conduction edge. In dense amorphous InGaZnO₄ each method makes the lowest H⁺ stabler than the lowest H⁻ up to the conduction edge, in all eight cells, and in HSE06 no neutral atom was stable at any of 58 sites, as measured carriers and muons imply. A hydroxyl beside two trapped electrons, which was searched after that check, is stabler than the cell's lowest H⁺ at the edge in one of them in DD-PBE0 and HISS, and in none in r²SCAN or HSE06. With no bar set, H⁻'s filled level there (at the 50 or so sites where it stood out from the valence band) was on average 27% shallower in HSE06 than a measured state that grows with H but may be OH's, and 3 to 6% deeper in HISS and DD-PBE0. Five of hydrogen's harmonic wavenumbers in crystalline ZnO and In₂O₃ were 5.3% from measured ones in r²SCAN (root mean square, with the stretches' anharmonicity taken out), which just misses our bar of 5%. HSE06's gap of amorphous InGaZnO₄ is 21% under measured ones, and DD-PBE0's and HISS's are 8 to 9% over."}, {"for": ["In:Ga:Zn = 3:1:2, in cells of 168 atoms, cooled at 10 K/ps"], "about": "Plane-wave PAW DFT, in periodic amorphous cells of about 72 metal atoms that a learned potential quenched and r²SCAN relaxed. r²SCAN found the structures, and the hybrids are single points there. DD-PBE0 has 1/ε∞ of exact exchange, and HISS is a double range-separated hybrid. \"HSE06, relaxed\" is no single point, but has each structure converged again in HSE06. The hybrids ran only at each cell's weightiest sites and saddles, of which there are mostly 10 to 25. The film wasn't annealed about the proton. At −1, H may be H⁻ on metal, or a hydroxyl beside two electrons that metals trap, which in In–Ga–Zn oxides is usually the lower. The methods share their cells, so they can agree on a difference that is only the cells' scatter, and the margin is only about one standard error of a difference. A formation energy has the Fermi level at the same method's conduction edge, with the atoms at rest, counts O from ½O₂ and H from ½H₂, and has Kumagai and Oba's correction for a charge's images, as the mean over the cell's converged structures at that charge. The level is the Fermi level at which the lowest forms that were found at the two charges tie, wherever they lie in the cell. It's counted from that edge, so one in the gap is negative. We found no measured thermodynamic level or formation energy of this defect in an amorphous film, so those and their trends with composition are unchecked. r²SCAN and HSE06 make H a shallow donor in crystalline ZnO, In₂O₃ and β-Ga₂O₃, as H or muonium is observed to be, while DD-PBE0 and HISS put its (+1/−1) level 0.3 eV under β-Ga₂O₃'s conduction edge. In dense amorphous InGaZnO₄ each method makes the lowest H⁺ stabler than the lowest H⁻ up to the conduction edge, in all eight cells, and in HSE06 no neutral atom was stable at any of 58 sites, as measured carriers and muons imply. A hydroxyl beside two trapped electrons, which was searched after that check, is stabler than the cell's lowest H⁺ at the edge in one of them in DD-PBE0 and HISS, and in none in r²SCAN or HSE06. With no bar set, H⁻'s filled level there (at the 50 or so sites where it stood out from the valence band) was on average 27% shallower in HSE06 than a measured state that grows with H but may be OH's, and 3 to 6% deeper in HISS and DD-PBE0. Five of hydrogen's harmonic wavenumbers in crystalline ZnO and In₂O₃ were 5.3% from measured ones in r²SCAN (root mean square, with the stretches' anharmonicity taken out), which just misses our bar of 5%. HSE06's gap of amorphous InGaZnO₄ is 21% under measured ones, and DD-PBE0's and HISS's are 8 to 9% over."}, {"for": ["In:W:Zn = 3:1:2, in cells of 155 atoms, cooled at 30 K/ps"], "about": "Plane-wave PAW DFT, in periodic amorphous cells of 52 to 72 metal atoms that a learned potential quenched and r²SCAN relaxed. r²SCAN found the structures, and the hybrids are single points there. DD-PBE0 has 1/ε∞ of exact exchange, and HISS is a double range-separated hybrid. \"HSE06, relaxed\" is no single point, but has each structure converged again in HSE06. The hybrids ran only at each cell's weightiest sites and saddles, of which there are mostly 10 to 25. The film wasn't annealed about the proton. At −1, H may be H⁻ on metal, or a hydroxyl beside two electrons that metals trap, which in In–Ga–Zn oxides is usually the lower. No search was made for single electrons on one or two W ions, which r²SCAN may not hold. The methods share their cells, so they can agree on a difference that is only the cells' scatter, and the margin is only about one standard error of a difference. A formation energy has the Fermi level at the same method's conduction edge, with the atoms at rest, counts O from ½O₂ and H from ½H₂, and has Kumagai and Oba's correction for a charge's images, as the mean over the cell's converged structures at that charge. The level is the Fermi level at which the lowest forms that were found at the two charges tie, wherever they lie in the cell. It's counted from that edge, so one in the gap is negative. Nothing that this method gives for defects in this film has been checked against measurements. Against six measured amorphous oxides with Sn or Mg, HSE06's gaps were on average 31% too narrow, and HISS's and DD-PBE0's 12 and 15% off (root mean squares). What follows is of the same method in oxides of In, Ga and Zn alone. We found no measured thermodynamic level or formation energy of this defect in an amorphous film, so those and their trends with composition are unchecked. r²SCAN and HSE06 make H a shallow donor in crystalline ZnO, In₂O₃ and β-Ga₂O₃, as H or muonium is observed to be, while DD-PBE0 and HISS put its (+1/−1) level 0.3 eV under β-Ga₂O₃'s conduction edge. In dense amorphous InGaZnO₄ each method makes the lowest H⁺ stabler than the lowest H⁻ up to the conduction edge, in all eight cells, and in HSE06 no neutral atom was stable at any of 58 sites, as measured carriers and muons imply. A hydroxyl beside two trapped electrons, which was searched after that check, is stabler than the cell's lowest H⁺ at the edge in one of them in DD-PBE0 and HISS, and in none in r²SCAN or HSE06. With no bar set, H⁻'s filled level there (at the 50 or so sites where it stood out from the valence band) was on average 27% shallower in HSE06 than a measured state that grows with H but may be OH's, and 3 to 6% deeper in HISS and DD-PBE0. Five of hydrogen's harmonic wavenumbers in crystalline ZnO and In₂O₃ were 5.3% from measured ones in r²SCAN (root mean square, with the stretches' anharmonicity taken out), which just misses our bar of 5%. HSE06's gap of amorphous InGaZnO₄ is 21% under measured ones, and DD-PBE0's and HISS's are 8 to 9% over."}], "members": [{"member": "In:Al:Zn = 3:1:2, in cells of 154 atoms, cooled at 30 K/ps", "note": "6 cells have it, and the standard error is about 0.03.", "r²SCAN": 1.06, "HSE06": 0.93, "DD-PBE0": 0.54, "HISS": 0.57, "HSE06, relaxed": 0.9}, {"member": "In:Ga:Zn = 3:1:2, in cells of 168 atoms, cooled at 10 K/ps", "note": "7 cells have it, and the standard error is about 0.03.", "r²SCAN": 1.21, "HSE06": 1.05, "DD-PBE0": 0.7, "HISS": 0.66, "HSE06, relaxed": 1.01}, {"member": "In:Si:Zn = 3:1:2, in cells of 145 atoms, cooled at 30 K/ps", "note": "6 cells have it, and the standard error is about 0.06.", "r²SCAN": 0.9, "HSE06": 0.73, "DD-PBE0": 0.3, "HISS": 0.38, "HSE06, relaxed": 0.7}, {"member": "In:Sn:Zn = 3:1:2, in cells of 145 atoms, cooled at 30 K/ps", "note": "6 cells have it, and the standard error is about 0.04.", "r²SCAN": 1.34, "HSE06": 1.22, "DD-PBE0": 0.91, "HISS": 0.83, "HSE06, relaxed": 1.18}, {"member": "In:Hf:Zn = 3:1:2, in cells of 145 atoms, cooled at 30 K/ps", "note": "6 cells have it, and the standard error is about 0.06.", "r²SCAN": 0.77, "HSE06": 0.61, "DD-PBE0": 0.28, "HISS": 0.24, "HSE06, relaxed": 0.57}, {"member": "In:W:Zn = 3:1:2, in cells of 155 atoms, cooled at 30 K/ps", "note": "6 cells have it, and the standard error is about 0.07.", "r²SCAN": 0.49, "HSE06": 0.33, "DD-PBE0": -0.01, "HISS": -0.05, "HSE06, relaxed": 0.29}], "agreement": {"margin": 0.11, "all methods": {"on_each_member's_sign": {"agree": 5, "disagree": 0, "too_close_to_tell": 1}, "on_each_pair's_order": {"agree": 13, "disagree": 0, "too_close_to_tell": 2}}, "HSE06 against r²SCAN": {"on_each_member's_sign": {"agree": 6, "disagree": 0}, "on_each_pair's_order": {"agree": 15, "disagree": 0}, "mean_difference": -0.15, "mean_absolute_difference_as_percent_of_the_mean_size": 15.6, "mean_absolute_difference_in_changes_between_members_as_percent_of_their_mean_size": 5.9}, "DD-PBE0 against r²SCAN": {"on_each_member's_sign": {"agree": 5, "disagree": 0, "too_close_to_tell": 1}, "on_each_pair's_order": {"agree": 14, "disagree": 0, "too_close_to_tell": 1}, "mean_difference": -0.508, "mean_absolute_difference_as_percent_of_the_mean_size": 52.9, "mean_absolute_difference_in_changes_between_members_as_percent_of_their_mean_size": 16.6}, "HISS against r²SCAN": {"on_each_member's_sign": {"agree": 5, "disagree": 0, "too_close_to_tell": 1}, "on_each_pair's_order": {"agree": 14, "disagree": 0, "too_close_to_tell": 1}, "mean_difference": -0.523, "mean_absolute_difference_as_percent_of_the_mean_size": 54.4, "mean_absolute_difference_in_changes_between_members_as_percent_of_their_mean_size": 7.0}, "HSE06, relaxed against r²SCAN": {"on_each_member's_sign": {"agree": 6, "disagree": 0}, "on_each_pair's_order": {"agree": 14, "disagree": 0, "too_close_to_tell": 1}, "mean_difference": -0.187, "mean_absolute_difference_as_percent_of_the_mean_size": 19.4, "mean_absolute_difference_in_changes_between_members_as_percent_of_their_mean_size": 5.6}}}, {"quantity": "the mean over cells of the level (+1/−1) between a cell's lowest forms, with the lower of H⁻ and a hydroxyl beside two trapped electrons, from the conduction edge, in eV", "methods_and_checks": [{"for": ["In:Al:Zn = 3:1:2, in cells of 154 atoms, cooled at 30 K/ps", "In:Si:Zn = 3:1:2, in cells of 145 atoms, cooled at 30 K/ps", "In:Sn:Zn = 3:1:2, in cells of 145 atoms, cooled at 30 K/ps", "In:Hf:Zn = 3:1:2, in cells of 145 atoms, cooled at 30 K/ps"], "about": "Plane-wave PAW DFT, in periodic amorphous cells of 52 to 72 metal atoms that a learned potential quenched and r²SCAN relaxed. r²SCAN found the structures, and the hybrids are single points there. DD-PBE0 has 1/ε∞ of exact exchange, and HISS is a double range-separated hybrid. \"HSE06, relaxed\" is no single point, but has each structure converged again in HSE06. The hybrids ran only at each cell's weightiest sites and saddles, of which there are mostly 10 to 25. The film wasn't annealed about the proton. At −1, H may be H⁻ on metal, or a hydroxyl beside two electrons that metals trap, which in In–Ga–Zn oxides is usually the lower. The methods share their cells, so they can agree on a difference that is only the cells' scatter, and the margin is only about one standard error of a difference. A formation energy has the Fermi level at the same method's conduction edge, with the atoms at rest, counts O from ½O₂ and H from ½H₂, and has Kumagai and Oba's correction for a charge's images, as the mean over the cell's converged structures at that charge. The level is the Fermi level at which the lowest forms that were found at the two charges tie, wherever they lie in the cell. It's counted from that edge, so one in the gap is negative. At −1, H was also searched throughout the cell as a hydroxyl beside two electrons that metals trap, mostly by drawing two metals together as the O between them made way, or by making room for a lone pair on any Sn, Sb or Ge. That search was at (¼, ¼, ¼), and passed over any form whose undoing left the glass itself lower. Each such form has its own correction for images. It had no hops, so how fast it arises is unknown. Nothing that this method gives for defects in this film has been checked against measurements. Against six measured amorphous oxides with Sn or Mg, HSE06's gaps were on average 31% too narrow, and HISS's and DD-PBE0's 12 and 15% off (root mean squares). What follows is of the same method in oxides of In, Ga and Zn alone. We found no measured thermodynamic level or formation energy of this defect in an amorphous film, so those and their trends with composition are unchecked. r²SCAN and HSE06 make H a shallow donor in crystalline ZnO, In₂O₃ and β-Ga₂O₃, as H or muonium is observed to be, while DD-PBE0 and HISS put its (+1/−1) level 0.3 eV under β-Ga₂O₃'s conduction edge. In dense amorphous InGaZnO₄ each method makes the lowest H⁺ stabler than the lowest H⁻ up to the conduction edge, in all eight cells, and in HSE06 no neutral atom was stable at any of 58 sites, as measured carriers and muons imply. A hydroxyl beside two trapped electrons, which was searched after that check, is stabler than the cell's lowest H⁺ at the edge in one of them in DD-PBE0 and HISS, and in none in r²SCAN or HSE06. With no bar set, H⁻'s filled level there (at the 50 or so sites where it stood out from the valence band) was on average 27% shallower in HSE06 than a measured state that grows with H but may be OH's, and 3 to 6% deeper in HISS and DD-PBE0. Five of hydrogen's harmonic wavenumbers in crystalline ZnO and In₂O₃ were 5.3% from measured ones in r²SCAN (root mean square, with the stretches' anharmonicity taken out), which just misses our bar of 5%. HSE06's gap of amorphous InGaZnO₄ is 21% under measured ones, and DD-PBE0's and HISS's are 8 to 9% over."}, {"for": ["In:Ga:Zn = 3:1:2, in cells of 168 atoms, cooled at 10 K/ps"], "about": "Plane-wave PAW DFT, in periodic amorphous cells of about 72 metal atoms that a learned potential quenched and r²SCAN relaxed. r²SCAN found the structures, and the hybrids are single points there. DD-PBE0 has 1/ε∞ of exact exchange, and HISS is a double range-separated hybrid. \"HSE06, relaxed\" is no single point, but has each structure converged again in HSE06. The hybrids ran only at each cell's weightiest sites and saddles, of which there are mostly 10 to 25. The film wasn't annealed about the proton. At −1, H may be H⁻ on metal, or a hydroxyl beside two electrons that metals trap, which in In–Ga–Zn oxides is usually the lower. The methods share their cells, so they can agree on a difference that is only the cells' scatter, and the margin is only about one standard error of a difference. A formation energy has the Fermi level at the same method's conduction edge, with the atoms at rest, counts O from ½O₂ and H from ½H₂, and has Kumagai and Oba's correction for a charge's images, as the mean over the cell's converged structures at that charge. The level is the Fermi level at which the lowest forms that were found at the two charges tie, wherever they lie in the cell. It's counted from that edge, so one in the gap is negative. At −1, H was also searched throughout the cell as a hydroxyl beside two electrons that metals trap, mostly by drawing two metals together as the O between them made way. That search was at (¼, ¼, ¼), and passed over any form whose undoing left the glass itself lower. Each such form has its own correction for images. It had no hops, so how fast it arises is unknown. We found no measured thermodynamic level or formation energy of this defect in an amorphous film, so those and their trends with composition are unchecked. r²SCAN and HSE06 make H a shallow donor in crystalline ZnO, In₂O₃ and β-Ga₂O₃, as H or muonium is observed to be, while DD-PBE0 and HISS put its (+1/−1) level 0.3 eV under β-Ga₂O₃'s conduction edge. In dense amorphous InGaZnO₄ each method makes the lowest H⁺ stabler than the lowest H⁻ up to the conduction edge, in all eight cells, and in HSE06 no neutral atom was stable at any of 58 sites, as measured carriers and muons imply. A hydroxyl beside two trapped electrons, which was searched after that check, is stabler than the cell's lowest H⁺ at the edge in one of them in DD-PBE0 and HISS, and in none in r²SCAN or HSE06. With no bar set, H⁻'s filled level there (at the 50 or so sites where it stood out from the valence band) was on average 27% shallower in HSE06 than a measured state that grows with H but may be OH's, and 3 to 6% deeper in HISS and DD-PBE0. Five of hydrogen's harmonic wavenumbers in crystalline ZnO and In₂O₃ were 5.3% from measured ones in r²SCAN (root mean square, with the stretches' anharmonicity taken out), which just misses our bar of 5%. HSE06's gap of amorphous InGaZnO₄ is 21% under measured ones, and DD-PBE0's and HISS's are 8 to 9% over."}, {"for": ["In:W:Zn = 3:1:2, in cells of 155 atoms, cooled at 30 K/ps"], "about": "Plane-wave PAW DFT, in periodic amorphous cells of 52 to 72 metal atoms that a learned potential quenched and r²SCAN relaxed. r²SCAN found the structures, and the hybrids are single points there. DD-PBE0 has 1/ε∞ of exact exchange, and HISS is a double range-separated hybrid. \"HSE06, relaxed\" is no single point, but has each structure converged again in HSE06. The hybrids ran only at each cell's weightiest sites and saddles, of which there are mostly 10 to 25. The film wasn't annealed about the proton. At −1, H may be H⁻ on metal, or a hydroxyl beside two electrons that metals trap, which in In–Ga–Zn oxides is usually the lower. No search was made for single electrons on one or two W ions, which r²SCAN may not hold. The methods share their cells, so they can agree on a difference that is only the cells' scatter, and the margin is only about one standard error of a difference. A formation energy has the Fermi level at the same method's conduction edge, with the atoms at rest, counts O from ½O₂ and H from ½H₂, and has Kumagai and Oba's correction for a charge's images, as the mean over the cell's converged structures at that charge. The level is the Fermi level at which the lowest forms that were found at the two charges tie, wherever they lie in the cell. It's counted from that edge, so one in the gap is negative. At −1, H was also searched throughout the cell as a hydroxyl beside two electrons that metals trap, mostly by drawing two metals together as the O between them made way, or by making room for a lone pair on any Sn, Sb or Ge. That search was at (¼, ¼, ¼), and passed over any form whose undoing left the glass itself lower. Each such form has its own correction for images. It had no hops, so how fast it arises is unknown. Nothing that this method gives for defects in this film has been checked against measurements. Against six measured amorphous oxides with Sn or Mg, HSE06's gaps were on average 31% too narrow, and HISS's and DD-PBE0's 12 and 15% off (root mean squares). What follows is of the same method in oxides of In, Ga and Zn alone. We found no measured thermodynamic level or formation energy of this defect in an amorphous film, so those and their trends with composition are unchecked. r²SCAN and HSE06 make H a shallow donor in crystalline ZnO, In₂O₃ and β-Ga₂O₃, as H or muonium is observed to be, while DD-PBE0 and HISS put its (+1/−1) level 0.3 eV under β-Ga₂O₃'s conduction edge. In dense amorphous InGaZnO₄ each method makes the lowest H⁺ stabler than the lowest H⁻ up to the conduction edge, in all eight cells, and in HSE06 no neutral atom was stable at any of 58 sites, as measured carriers and muons imply. A hydroxyl beside two trapped electrons, which was searched after that check, is stabler than the cell's lowest H⁺ at the edge in one of them in DD-PBE0 and HISS, and in none in r²SCAN or HSE06. With no bar set, H⁻'s filled level there (at the 50 or so sites where it stood out from the valence band) was on average 27% shallower in HSE06 than a measured state that grows with H but may be OH's, and 3 to 6% deeper in HISS and DD-PBE0. Five of hydrogen's harmonic wavenumbers in crystalline ZnO and In₂O₃ were 5.3% from measured ones in r²SCAN (root mean square, with the stretches' anharmonicity taken out), which just misses our bar of 5%. HSE06's gap of amorphous InGaZnO₄ is 21% under measured ones, and DD-PBE0's and HISS's are 8 to 9% over."}], "members": [{"member": "In:Al:Zn = 3:1:2, in cells of 154 atoms, cooled at 30 K/ps", "note": "6 cells have it, and the standard error is about 0.04. In 3 of those cells it rests on a trap that is shallow in r²SCAN, and half or more of such forms ionised in a larger cell of an In–Ga–Zn oxide.", "r²SCAN": 0.77, "HSE06": 0.57, "DD-PBE0": 0.19, "HISS": 0.28, "HSE06, relaxed": 0.54}, {"member": "In:Ga:Zn = 3:1:2, in cells of 168 atoms, cooled at 10 K/ps", "note": "7 cells have it, and the standard error is about 0.05. In 4 of those cells it rests on a trap that is shallow in r²SCAN, and half or more of such forms ionised in a larger cell.", "r²SCAN": 1.01, "HSE06": 0.84, "DD-PBE0": 0.51, "HISS": 0.56, "HSE06, relaxed": 0.79}, {"member": "In:Si:Zn = 3:1:2, in cells of 145 atoms, cooled at 30 K/ps", "note": "6 cells have it, and the standard error is about 0.07. In 2 of those cells it rests on a trap that is shallow in r²SCAN, and half or more of such forms ionised in a larger cell of an In–Ga–Zn oxide.", "r²SCAN": 0.69, "HSE06": 0.46, "DD-PBE0": 0.04, "HISS": 0.14, "HSE06, relaxed": 0.41}, {"member": "In:Sn:Zn = 3:1:2, in cells of 145 atoms, cooled at 30 K/ps", "note": "6 cells have it, and the standard error is about 0.06. In 4 of those cells it rests on a trap that is shallow in r²SCAN, and half or more of such forms ionised in a larger cell of an In–Ga–Zn oxide.", "r²SCAN": 0.92, "HSE06": 0.76, "DD-PBE0": 0.45, "HISS": 0.44, "HSE06, relaxed": 0.72}, {"member": "In:Hf:Zn = 3:1:2, in cells of 145 atoms, cooled at 30 K/ps", "note": "6 cells have it, and the standard error is about 0.09. In 1 of those cells it rests on a trap that is shallow in r²SCAN, and half or more of such forms ionised in a larger cell of an In–Ga–Zn oxide.", "r²SCAN": 0.5, "HSE06": 0.3, "DD-PBE0": -0.02, "HISS": 0.0, "HSE06, relaxed": 0.26}, {"member": "In:W:Zn = 3:1:2, in cells of 155 atoms, cooled at 30 K/ps", "note": "6 cells have it, and the standard error is about 0.11.", "r²SCAN": 0.13, "HSE06": -0.1, "DD-PBE0": -0.44, "HISS": -0.4, "HSE06, relaxed": -0.15}], "agreement": {"margin": 0.16, "all methods": {"on_each_member's_sign": {"agree": 3, "disagree": 0, "too_close_to_tell": 3}, "on_each_pair's_order": {"agree": 11, "disagree": 0, "too_close_to_tell": 4}}, "HSE06 against r²SCAN": {"on_each_member's_sign": {"agree": 5, "disagree": 0, "too_close_to_tell": 1}, "on_each_pair's_order": {"agree": 11, "disagree": 0, "too_close_to_tell": 4}, "mean_difference": -0.198, "mean_absolute_difference_as_percent_of_the_mean_size": 29.6, "mean_absolute_difference_in_changes_between_members_as_percent_of_their_mean_size": 9.2}, "DD-PBE0 against r²SCAN": {"on_each_member's_sign": {"agree": 3, "disagree": 0, "too_close_to_tell": 3}, "on_each_pair's_order": {"agree": 11, "disagree": 0, "too_close_to_tell": 4}, "mean_difference": -0.548, "mean_absolute_difference_as_percent_of_the_mean_size": 81.8, "mean_absolute_difference_in_changes_between_members_as_percent_of_their_mean_size": 20.7}, "HISS against r²SCAN": {"on_each_member's_sign": {"agree": 3, "disagree": 0, "too_close_to_tell": 3}, "on_each_pair's_order": {"agree": 11, "disagree": 0, "too_close_to_tell": 4}, "mean_difference": -0.5, "mean_absolute_difference_as_percent_of_the_mean_size": 74.6, "mean_absolute_difference_in_changes_between_members_as_percent_of_their_mean_size": 11.5}, "HSE06, relaxed against r²SCAN": {"on_each_member's_sign": {"agree": 5, "disagree": 0, "too_close_to_tell": 1}, "on_each_pair's_order": {"agree": 11, "disagree": 0, "too_close_to_tell": 4}, "mean_difference": -0.242, "mean_absolute_difference_as_percent_of_the_mean_size": 36.1, "mean_absolute_difference_in_changes_between_members_as_percent_of_their_mean_size": 10.3}}}, {"quantity": "the mean over cells of a cell's lowest formation energy at charge +1, with the Fermi level at the conduction edge, in eV", "methods_and_checks": [{"for": ["In:Al:Zn = 3:1:2, in cells of 154 atoms, cooled at 30 K/ps", "In:Si:Zn = 3:1:2, in cells of 145 atoms, cooled at 30 K/ps", "In:Sn:Zn = 3:1:2, in cells of 145 atoms, cooled at 30 K/ps", "In:Hf:Zn = 3:1:2, in cells of 145 atoms, cooled at 30 K/ps"], "about": "Plane-wave PAW DFT, in periodic amorphous cells of 52 to 72 metal atoms that a learned potential quenched and r²SCAN relaxed. r²SCAN found the structures, and the hybrids are single points there. DD-PBE0 has 1/ε∞ of exact exchange, and HISS is a double range-separated hybrid. \"HSE06, relaxed\" is no single point, but has each structure converged again in HSE06. The hybrids ran only at each cell's weightiest sites and saddles, of which there are mostly 10 to 25. The film wasn't annealed about the proton. At −1, H may be H⁻ on metal, or a hydroxyl beside two electrons that metals trap, which in In–Ga–Zn oxides is usually the lower. The methods share their cells, so they can agree on a difference that is only the cells' scatter, and the margin is only about one standard error of a difference. A formation energy has the Fermi level at the same method's conduction edge, with the atoms at rest, counts O from ½O₂ and H from ½H₂, and has Kumagai and Oba's correction for a charge's images, as the mean over the cell's converged structures at that charge. The level is the Fermi level at which the lowest forms that were found at the two charges tie, wherever they lie in the cell. It's counted from that edge, so one in the gap is negative. Nothing that this method gives for defects in this film has been checked against measurements. Against six measured amorphous oxides with Sn or Mg, HSE06's gaps were on average 31% too narrow, and HISS's and DD-PBE0's 12 and 15% off (root mean squares). What follows is of the same method in oxides of In, Ga and Zn alone. We found no measured thermodynamic level or formation energy of this defect in an amorphous film, so those and their trends with composition are unchecked. r²SCAN and HSE06 make H a shallow donor in crystalline ZnO, In₂O₃ and β-Ga₂O₃, as H or muonium is observed to be, while DD-PBE0 and HISS put its (+1/−1) level 0.3 eV under β-Ga₂O₃'s conduction edge. In dense amorphous InGaZnO₄ each method makes the lowest H⁺ stabler than the lowest H⁻ up to the conduction edge, in all eight cells, and in HSE06 no neutral atom was stable at any of 58 sites, as measured carriers and muons imply. A hydroxyl beside two trapped electrons, which was searched after that check, is stabler than the cell's lowest H⁺ at the edge in one of them in DD-PBE0 and HISS, and in none in r²SCAN or HSE06. With no bar set, H⁻'s filled level there (at the 50 or so sites where it stood out from the valence band) was on average 27% shallower in HSE06 than a measured state that grows with H but may be OH's, and 3 to 6% deeper in HISS and DD-PBE0. Five of hydrogen's harmonic wavenumbers in crystalline ZnO and In₂O₃ were 5.3% from measured ones in r²SCAN (root mean square, with the stretches' anharmonicity taken out), which just misses our bar of 5%. HSE06's gap of amorphous InGaZnO₄ is 21% under measured ones, and DD-PBE0's and HISS's are 8 to 9% over."}, {"for": ["In:Ga:Zn = 3:1:2, in cells of 168 atoms, cooled at 10 K/ps"], "about": "Plane-wave PAW DFT, in periodic amorphous cells of about 72 metal atoms that a learned potential quenched and r²SCAN relaxed. r²SCAN found the structures, and the hybrids are single points there. DD-PBE0 has 1/ε∞ of exact exchange, and HISS is a double range-separated hybrid. \"HSE06, relaxed\" is no single point, but has each structure converged again in HSE06. The hybrids ran only at each cell's weightiest sites and saddles, of which there are mostly 10 to 25. The film wasn't annealed about the proton. At −1, H may be H⁻ on metal, or a hydroxyl beside two electrons that metals trap, which in In–Ga–Zn oxides is usually the lower. The methods share their cells, so they can agree on a difference that is only the cells' scatter, and the margin is only about one standard error of a difference. A formation energy has the Fermi level at the same method's conduction edge, with the atoms at rest, counts O from ½O₂ and H from ½H₂, and has Kumagai and Oba's correction for a charge's images, as the mean over the cell's converged structures at that charge. The level is the Fermi level at which the lowest forms that were found at the two charges tie, wherever they lie in the cell. It's counted from that edge, so one in the gap is negative. We found no measured thermodynamic level or formation energy of this defect in an amorphous film, so those and their trends with composition are unchecked. r²SCAN and HSE06 make H a shallow donor in crystalline ZnO, In₂O₃ and β-Ga₂O₃, as H or muonium is observed to be, while DD-PBE0 and HISS put its (+1/−1) level 0.3 eV under β-Ga₂O₃'s conduction edge. In dense amorphous InGaZnO₄ each method makes the lowest H⁺ stabler than the lowest H⁻ up to the conduction edge, in all eight cells, and in HSE06 no neutral atom was stable at any of 58 sites, as measured carriers and muons imply. A hydroxyl beside two trapped electrons, which was searched after that check, is stabler than the cell's lowest H⁺ at the edge in one of them in DD-PBE0 and HISS, and in none in r²SCAN or HSE06. With no bar set, H⁻'s filled level there (at the 50 or so sites where it stood out from the valence band) was on average 27% shallower in HSE06 than a measured state that grows with H but may be OH's, and 3 to 6% deeper in HISS and DD-PBE0. Five of hydrogen's harmonic wavenumbers in crystalline ZnO and In₂O₃ were 5.3% from measured ones in r²SCAN (root mean square, with the stretches' anharmonicity taken out), which just misses our bar of 5%. HSE06's gap of amorphous InGaZnO₄ is 21% under measured ones, and DD-PBE0's and HISS's are 8 to 9% over."}, {"for": ["In:W:Zn = 3:1:2, in cells of 155 atoms, cooled at 30 K/ps"], "about": "Plane-wave PAW DFT, in periodic amorphous cells of 52 to 72 metal atoms that a learned potential quenched and r²SCAN relaxed. r²SCAN found the structures, and the hybrids are single points there. DD-PBE0 has 1/ε∞ of exact exchange, and HISS is a double range-separated hybrid. \"HSE06, relaxed\" is no single point, but has each structure converged again in HSE06. The hybrids ran only at each cell's weightiest sites and saddles, of which there are mostly 10 to 25. The film wasn't annealed about the proton. At −1, H may be H⁻ on metal, or a hydroxyl beside two electrons that metals trap, which in In–Ga–Zn oxides is usually the lower. No search was made for single electrons on one or two W ions, which r²SCAN may not hold. The methods share their cells, so they can agree on a difference that is only the cells' scatter, and the margin is only about one standard error of a difference. A formation energy has the Fermi level at the same method's conduction edge, with the atoms at rest, counts O from ½O₂ and H from ½H₂, and has Kumagai and Oba's correction for a charge's images, as the mean over the cell's converged structures at that charge. The level is the Fermi level at which the lowest forms that were found at the two charges tie, wherever they lie in the cell. It's counted from that edge, so one in the gap is negative. Nothing that this method gives for defects in this film has been checked against measurements. Against six measured amorphous oxides with Sn or Mg, HSE06's gaps were on average 31% too narrow, and HISS's and DD-PBE0's 12 and 15% off (root mean squares). What follows is of the same method in oxides of In, Ga and Zn alone. We found no measured thermodynamic level or formation energy of this defect in an amorphous film, so those and their trends with composition are unchecked. r²SCAN and HSE06 make H a shallow donor in crystalline ZnO, In₂O₃ and β-Ga₂O₃, as H or muonium is observed to be, while DD-PBE0 and HISS put its (+1/−1) level 0.3 eV under β-Ga₂O₃'s conduction edge. In dense amorphous InGaZnO₄ each method makes the lowest H⁺ stabler than the lowest H⁻ up to the conduction edge, in all eight cells, and in HSE06 no neutral atom was stable at any of 58 sites, as measured carriers and muons imply. A hydroxyl beside two trapped electrons, which was searched after that check, is stabler than the cell's lowest H⁺ at the edge in one of them in DD-PBE0 and HISS, and in none in r²SCAN or HSE06. With no bar set, H⁻'s filled level there (at the 50 or so sites where it stood out from the valence band) was on average 27% shallower in HSE06 than a measured state that grows with H but may be OH's, and 3 to 6% deeper in HISS and DD-PBE0. Five of hydrogen's harmonic wavenumbers in crystalline ZnO and In₂O₃ were 5.3% from measured ones in r²SCAN (root mean square, with the stretches' anharmonicity taken out), which just misses our bar of 5%. HSE06's gap of amorphous InGaZnO₄ is 21% under measured ones, and DD-PBE0's and HISS's are 8 to 9% over."}], "members": [{"member": "In:Al:Zn = 3:1:2, in cells of 154 atoms, cooled at 30 K/ps", "note": "6 cells have it, and the standard error is about 0.06.", "r²SCAN": -1.25, "HSE06": -1.12, "DD-PBE0": -0.74, "HISS": -0.82, "HSE06, relaxed": -1.1}, {"member": "In:Ga:Zn = 3:1:2, in cells of 168 atoms, cooled at 10 K/ps", "note": "7 cells have it, and the standard error is about 0.05.", "r²SCAN": -1.47, "HSE06": -1.3, "DD-PBE0": -0.96, "HISS": -0.99, "HSE06, relaxed": -1.25}, {"member": "In:Si:Zn = 3:1:2, in cells of 145 atoms, cooled at 30 K/ps", "note": "6 cells have it, and the standard error is about 0.05.", "r²SCAN": -1.17, "HSE06": -0.99, "DD-PBE0": -0.58, "HISS": -0.73, "HSE06, relaxed": -0.95}, {"member": "In:Sn:Zn = 3:1:2, in cells of 145 atoms, cooled at 30 K/ps", "note": "6 cells have it, and the standard error is about 0.04.", "r²SCAN": -1.47, "HSE06": -1.33, "DD-PBE0": -1.03, "HISS": -1.01, "HSE06, relaxed": -1.3}, {"member": "In:Hf:Zn = 3:1:2, in cells of 145 atoms, cooled at 30 K/ps", "note": "6 cells have it, and the standard error is about 0.08.", "r²SCAN": -1.02, "HSE06": -0.88, "DD-PBE0": -0.56, "HISS": -0.6, "HSE06, relaxed": -0.84}, {"member": "In:W:Zn = 3:1:2, in cells of 155 atoms, cooled at 30 K/ps", "note": "6 cells have it, and the standard error is about 0.08.", "r²SCAN": -0.85, "HSE06": -0.67, "DD-PBE0": -0.33, "HISS": -0.39, "HSE06, relaxed": -0.63}], "agreement": {"margin": 0.11, "all methods": {"on_each_member's_sign": {"agree": 6, "disagree": 0}, "on_each_pair's_order": {"agree": 12, "disagree": 0, "too_close_to_tell": 3}}, "HSE06 against r²SCAN": {"on_each_member's_sign": {"agree": 6, "disagree": 0}, "on_each_pair's_order": {"agree": 12, "disagree": 0, "too_close_to_tell": 3}, "mean_difference": 0.157, "mean_absolute_difference_as_percent_of_the_mean_size": 13.0, "mean_absolute_difference_in_changes_between_members_as_percent_of_their_mean_size": 8.8}, "DD-PBE0 against r²SCAN": {"on_each_member's_sign": {"agree": 6, "disagree": 0}, "on_each_pair's_order": {"agree": 12, "disagree": 0, "too_close_to_tell": 3}, "mean_difference": 0.505, "mean_absolute_difference_as_percent_of_the_mean_size": 41.9, "mean_absolute_difference_in_changes_between_members_as_percent_of_their_mean_size": 20.5}, "HISS against r²SCAN": {"on_each_member's_sign": {"agree": 6, "disagree": 0}, "on_each_pair's_order": {"agree": 13, "disagree": 0, "too_close_to_tell": 2}, "mean_difference": 0.448, "mean_absolute_difference_as_percent_of_the_mean_size": 37.2, "mean_absolute_difference_in_changes_between_members_as_percent_of_their_mean_size": 9.1}, "HSE06, relaxed against r²SCAN": {"on_each_member's_sign": {"agree": 6, "disagree": 0}, "on_each_pair's_order": {"agree": 12, "disagree": 0, "too_close_to_tell": 3}, "mean_difference": 0.193, "mean_absolute_difference_as_percent_of_the_mean_size": 16.0, "mean_absolute_difference_in_changes_between_members_as_percent_of_their_mean_size": 11.9}}}, {"quantity": "the mean over cells of a cell's lowest formation energy at charge −1 as H⁻, with the Fermi level at the conduction edge, in eV", "methods_and_checks": [{"for": ["In:Al:Zn = 3:1:2, in cells of 154 atoms, cooled at 30 K/ps", "In:Si:Zn = 3:1:2, in cells of 145 atoms, cooled at 30 K/ps", "In:Sn:Zn = 3:1:2, in cells of 145 atoms, cooled at 30 K/ps", "In:Hf:Zn = 3:1:2, in cells of 145 atoms, cooled at 30 K/ps"], "about": "Plane-wave PAW DFT, in periodic amorphous cells of 52 to 72 metal atoms that a learned potential quenched and r²SCAN relaxed. r²SCAN found the structures, and the hybrids are single points there. DD-PBE0 has 1/ε∞ of exact exchange, and HISS is a double range-separated hybrid. \"HSE06, relaxed\" is no single point, but has each structure converged again in HSE06. The hybrids ran only at each cell's weightiest sites and saddles, of which there are mostly 10 to 25. The film wasn't annealed about the proton. At −1, H may be H⁻ on metal, or a hydroxyl beside two electrons that metals trap, which in In–Ga–Zn oxides is usually the lower. The methods share their cells, so they can agree on a difference that is only the cells' scatter, and the margin is only about one standard error of a difference. A formation energy has the Fermi level at the same method's conduction edge, with the atoms at rest, counts O from ½O₂ and H from ½H₂, and has Kumagai and Oba's correction for a charge's images, as the mean over the cell's converged structures at that charge. The level is the Fermi level at which the lowest forms that were found at the two charges tie, wherever they lie in the cell. It's counted from that edge, so one in the gap is negative. Nothing that this method gives for defects in this film has been checked against measurements. Against six measured amorphous oxides with Sn or Mg, HSE06's gaps were on average 31% too narrow, and HISS's and DD-PBE0's 12 and 15% off (root mean squares). What follows is of the same method in oxides of In, Ga and Zn alone. We found no measured thermodynamic level or formation energy of this defect in an amorphous film, so those and their trends with composition are unchecked. r²SCAN and HSE06 make H a shallow donor in crystalline ZnO, In₂O₃ and β-Ga₂O₃, as H or muonium is observed to be, while DD-PBE0 and HISS put its (+1/−1) level 0.3 eV under β-Ga₂O₃'s conduction edge. In dense amorphous InGaZnO₄ each method makes the lowest H⁺ stabler than the lowest H⁻ up to the conduction edge, in all eight cells, and in HSE06 no neutral atom was stable at any of 58 sites, as measured carriers and muons imply. A hydroxyl beside two trapped electrons, which was searched after that check, is stabler than the cell's lowest H⁺ at the edge in one of them in DD-PBE0 and HISS, and in none in r²SCAN or HSE06. With no bar set, H⁻'s filled level there (at the 50 or so sites where it stood out from the valence band) was on average 27% shallower in HSE06 than a measured state that grows with H but may be OH's, and 3 to 6% deeper in HISS and DD-PBE0. Five of hydrogen's harmonic wavenumbers in crystalline ZnO and In₂O₃ were 5.3% from measured ones in r²SCAN (root mean square, with the stretches' anharmonicity taken out), which just misses our bar of 5%. HSE06's gap of amorphous InGaZnO₄ is 21% under measured ones, and DD-PBE0's and HISS's are 8 to 9% over."}, {"for": ["In:Ga:Zn = 3:1:2, in cells of 168 atoms, cooled at 10 K/ps"], "about": "Plane-wave PAW DFT, in periodic amorphous cells of about 72 metal atoms that a learned potential quenched and r²SCAN relaxed. r²SCAN found the structures, and the hybrids are single points there. DD-PBE0 has 1/ε∞ of exact exchange, and HISS is a double range-separated hybrid. \"HSE06, relaxed\" is no single point, but has each structure converged again in HSE06. The hybrids ran only at each cell's weightiest sites and saddles, of which there are mostly 10 to 25. The film wasn't annealed about the proton. At −1, H may be H⁻ on metal, or a hydroxyl beside two electrons that metals trap, which in In–Ga–Zn oxides is usually the lower. The methods share their cells, so they can agree on a difference that is only the cells' scatter, and the margin is only about one standard error of a difference. A formation energy has the Fermi level at the same method's conduction edge, with the atoms at rest, counts O from ½O₂ and H from ½H₂, and has Kumagai and Oba's correction for a charge's images, as the mean over the cell's converged structures at that charge. The level is the Fermi level at which the lowest forms that were found at the two charges tie, wherever they lie in the cell. It's counted from that edge, so one in the gap is negative. We found no measured thermodynamic level or formation energy of this defect in an amorphous film, so those and their trends with composition are unchecked. r²SCAN and HSE06 make H a shallow donor in crystalline ZnO, In₂O₃ and β-Ga₂O₃, as H or muonium is observed to be, while DD-PBE0 and HISS put its (+1/−1) level 0.3 eV under β-Ga₂O₃'s conduction edge. In dense amorphous InGaZnO₄ each method makes the lowest H⁺ stabler than the lowest H⁻ up to the conduction edge, in all eight cells, and in HSE06 no neutral atom was stable at any of 58 sites, as measured carriers and muons imply. A hydroxyl beside two trapped electrons, which was searched after that check, is stabler than the cell's lowest H⁺ at the edge in one of them in DD-PBE0 and HISS, and in none in r²SCAN or HSE06. With no bar set, H⁻'s filled level there (at the 50 or so sites where it stood out from the valence band) was on average 27% shallower in HSE06 than a measured state that grows with H but may be OH's, and 3 to 6% deeper in HISS and DD-PBE0. Five of hydrogen's harmonic wavenumbers in crystalline ZnO and In₂O₃ were 5.3% from measured ones in r²SCAN (root mean square, with the stretches' anharmonicity taken out), which just misses our bar of 5%. HSE06's gap of amorphous InGaZnO₄ is 21% under measured ones, and DD-PBE0's and HISS's are 8 to 9% over."}, {"for": ["In:W:Zn = 3:1:2, in cells of 155 atoms, cooled at 30 K/ps"], "about": "Plane-wave PAW DFT, in periodic amorphous cells of 52 to 72 metal atoms that a learned potential quenched and r²SCAN relaxed. r²SCAN found the structures, and the hybrids are single points there. DD-PBE0 has 1/ε∞ of exact exchange, and HISS is a double range-separated hybrid. \"HSE06, relaxed\" is no single point, but has each structure converged again in HSE06. The hybrids ran only at each cell's weightiest sites and saddles, of which there are mostly 10 to 25. The film wasn't annealed about the proton. At −1, H may be H⁻ on metal, or a hydroxyl beside two electrons that metals trap, which in In–Ga–Zn oxides is usually the lower. No search was made for single electrons on one or two W ions, which r²SCAN may not hold. The methods share their cells, so they can agree on a difference that is only the cells' scatter, and the margin is only about one standard error of a difference. A formation energy has the Fermi level at the same method's conduction edge, with the atoms at rest, counts O from ½O₂ and H from ½H₂, and has Kumagai and Oba's correction for a charge's images, as the mean over the cell's converged structures at that charge. The level is the Fermi level at which the lowest forms that were found at the two charges tie, wherever they lie in the cell. It's counted from that edge, so one in the gap is negative. Nothing that this method gives for defects in this film has been checked against measurements. Against six measured amorphous oxides with Sn or Mg, HSE06's gaps were on average 31% too narrow, and HISS's and DD-PBE0's 12 and 15% off (root mean squares). What follows is of the same method in oxides of In, Ga and Zn alone. We found no measured thermodynamic level or formation energy of this defect in an amorphous film, so those and their trends with composition are unchecked. r²SCAN and HSE06 make H a shallow donor in crystalline ZnO, In₂O₃ and β-Ga₂O₃, as H or muonium is observed to be, while DD-PBE0 and HISS put its (+1/−1) level 0.3 eV under β-Ga₂O₃'s conduction edge. In dense amorphous InGaZnO₄ each method makes the lowest H⁺ stabler than the lowest H⁻ up to the conduction edge, in all eight cells, and in HSE06 no neutral atom was stable at any of 58 sites, as measured carriers and muons imply. A hydroxyl beside two trapped electrons, which was searched after that check, is stabler than the cell's lowest H⁺ at the edge in one of them in DD-PBE0 and HISS, and in none in r²SCAN or HSE06. With no bar set, H⁻'s filled level there (at the 50 or so sites where it stood out from the valence band) was on average 27% shallower in HSE06 than a measured state that grows with H but may be OH's, and 3 to 6% deeper in HISS and DD-PBE0. Five of hydrogen's harmonic wavenumbers in crystalline ZnO and In₂O₃ were 5.3% from measured ones in r²SCAN (root mean square, with the stretches' anharmonicity taken out), which just misses our bar of 5%. HSE06's gap of amorphous InGaZnO₄ is 21% under measured ones, and DD-PBE0's and HISS's are 8 to 9% over."}], "members": [{"member": "In:Al:Zn = 3:1:2, in cells of 154 atoms, cooled at 30 K/ps", "note": "6 cells have it, and the standard error is about 0.04.", "r²SCAN": 0.87, "HSE06": 0.75, "DD-PBE0": 0.34, "HISS": 0.32, "HSE06, relaxed": 0.71}, {"member": "In:Ga:Zn = 3:1:2, in cells of 168 atoms, cooled at 10 K/ps", "note": "7 cells have it, and the standard error is about 0.07.", "r²SCAN": 0.94, "HSE06": 0.8, "DD-PBE0": 0.44, "HISS": 0.33, "HSE06, relaxed": 0.77}, {"member": "In:Si:Zn = 3:1:2, in cells of 145 atoms, cooled at 30 K/ps", "note": "6 cells have it, and the standard error is about 0.10.", "r²SCAN": 0.64, "HSE06": 0.48, "DD-PBE0": 0.02, "HISS": 0.03, "HSE06, relaxed": 0.45}, {"member": "In:Sn:Zn = 3:1:2, in cells of 145 atoms, cooled at 30 K/ps", "note": "6 cells have it, and the standard error is about 0.04.", "r²SCAN": 1.22, "HSE06": 1.1, "DD-PBE0": 0.79, "HISS": 0.64, "HSE06, relaxed": 1.06}, {"member": "In:Hf:Zn = 3:1:2, in cells of 145 atoms, cooled at 30 K/ps", "note": "6 cells have it, and the standard error is about 0.09.", "r²SCAN": 0.51, "HSE06": 0.33, "DD-PBE0": 0.0, "HISS": -0.11, "HSE06, relaxed": 0.3}, {"member": "In:W:Zn = 3:1:2, in cells of 155 atoms, cooled at 30 K/ps", "note": "6 cells have it, and the standard error is about 0.10.", "r²SCAN": 0.14, "HSE06": -0.01, "DD-PBE0": -0.36, "HISS": -0.49, "HSE06, relaxed": -0.04}], "agreement": {"margin": 0.14, "all methods": {"on_each_member's_sign": {"agree": 3, "disagree": 0, "too_close_to_tell": 3}, "on_each_pair's_order": {"agree": 13, "disagree": 0, "too_close_to_tell": 2}}, "HSE06 against r²SCAN": {"on_each_member's_sign": {"agree": 5, "disagree": 0, "too_close_to_tell": 1}, "on_each_pair's_order": {"agree": 13, "disagree": 0, "too_close_to_tell": 2}, "mean_difference": -0.145, "mean_absolute_difference_as_percent_of_the_mean_size": 20.1, "mean_absolute_difference_in_changes_between_members_as_percent_of_their_mean_size": 6.2}, "DD-PBE0 against r²SCAN": {"on_each_member's_sign": {"agree": 3, "disagree": 0, "too_close_to_tell": 3}, "on_each_pair's_order": {"agree": 13, "disagree": 0, "too_close_to_tell": 2}, "mean_difference": -0.515, "mean_absolute_difference_as_percent_of_the_mean_size": 71.5, "mean_absolute_difference_in_changes_between_members_as_percent_of_their_mean_size": 15.2}, "HISS against r²SCAN": {"on_each_member's_sign": {"agree": 3, "disagree": 0, "too_close_to_tell": 3}, "on_each_pair's_order": {"agree": 13, "disagree": 0, "too_close_to_tell": 2}, "mean_difference": -0.6, "mean_absolute_difference_as_percent_of_the_mean_size": 83.3, "mean_absolute_difference_in_changes_between_members_as_percent_of_their_mean_size": 7.5}, "HSE06, relaxed against r²SCAN": {"on_each_member's_sign": {"agree": 5, "disagree": 0, "too_close_to_tell": 1}, "on_each_pair's_order": {"agree": 13, "disagree": 0, "too_close_to_tell": 2}, "mean_difference": -0.178, "mean_absolute_difference_as_percent_of_the_mean_size": 24.8, "mean_absolute_difference_in_changes_between_members_as_percent_of_their_mean_size": 5.1}}}, {"quantity": "the mean over cells of the long-range barrier at charge +1, in eV", "methods_and_checks": [{"for": ["In:Al:Zn = 3:1:2, in cells of 154 atoms, cooled at 30 K/ps", "In:Si:Zn = 3:1:2, in cells of 145 atoms, cooled at 30 K/ps", "In:Sn:Zn = 3:1:2, in cells of 145 atoms, cooled at 30 K/ps", "In:Hf:Zn = 3:1:2, in cells of 145 atoms, cooled at 30 K/ps"], "about": "Plane-wave PAW DFT, in periodic amorphous cells of 52 to 72 metal atoms that a learned potential quenched and r²SCAN relaxed. r²SCAN found the structures, and the hybrids are single points there. DD-PBE0 has 1/ε∞ of exact exchange, and HISS is a double range-separated hybrid. \"HSE06, relaxed\" is no single point, but has each structure converged again in HSE06. The hybrids ran only at each cell's weightiest sites and saddles, of which there are mostly 10 to 25. The film wasn't annealed about the proton. At −1, H may be H⁻ on metal, or a hydroxyl beside two electrons that metals trap, which in In–Ga–Zn oxides is usually the lower. The methods share their cells, so they can agree on a difference that is only the cells' scatter, and the margin is only about one standard error of a difference. D is the diffusivity of one defect of charge +1 on a cell's network of hops, and the barrier is that of the lowest way across it. D at the edge is for the Fermi level at the conduction edge, if the proton freely becomes the cell's lowest hydride or, where that was searched, its lowest hydroxyl beside two trapped electrons, which are assumed not to move. It counts H's own three modes in each. A hydride can in fact hop, which may raise it by several decades where the (+1/−1) level is in the gap, while a lower form at −1 would lower it. Nothing that this method gives for defects in this film has been checked against measurements. Against six measured amorphous oxides with Sn or Mg, HSE06's gaps were on average 31% too narrow, and HISS's and DD-PBE0's 12 and 15% off (root mean squares). What follows is of the same method in oxides of In, Ga and Zn alone. For H⁺ in crystalline In₂O₃, HSE06's diffusivity at 450 °C was 6 times the measured one, within our bar of 30 times, but its activation energy was 44% (0.21 eV) too high, which misses our bar of 25%. In amorphous InGaZnO₄, HSE06's diffusivity (a geometric mean of eight cells) was off from four measured ones by a factor of 12 (from the logarithms' root mean square), within the bar of 30, being about 12 times too low at 100 °C and 19 times too high at 400. Its activation energy was 54% (0.44 eV) over the slope through those four, which misses the bar of 25%, and the other methods' were 46 to 68% over. The search was widened after the first comparison, in which HSE06 had a factor of 14 and 61%. The four are from one study, by way of a later paper's figure, of films rich in H whose ratio we took to be 1:1:1, and don't lie on one line: deuterium's slope up to 200 °C is 0.89 eV, and H's from 300 °C is 1.29. In crystalline ZnO, where we set no bar as measured slopes disagree, HSE06's diffusivity at 300 °C was about 85 times two measured ones, which traps may lower. Models of films' anneals and transistors' drift that were built on like calculations have missed their tests against measurements."}, {"for": ["In:Ga:Zn = 3:1:2, in cells of 168 atoms, cooled at 10 K/ps"], "about": "Plane-wave PAW DFT, in periodic amorphous cells of about 72 metal atoms that a learned potential quenched and r²SCAN relaxed. r²SCAN found the structures, and the hybrids are single points there. DD-PBE0 has 1/ε∞ of exact exchange, and HISS is a double range-separated hybrid. \"HSE06, relaxed\" is no single point, but has each structure converged again in HSE06. The hybrids ran only at each cell's weightiest sites and saddles, of which there are mostly 10 to 25. The film wasn't annealed about the proton. At −1, H may be H⁻ on metal, or a hydroxyl beside two electrons that metals trap, which in In–Ga–Zn oxides is usually the lower. The methods share their cells, so they can agree on a difference that is only the cells' scatter, and the margin is only about one standard error of a difference. D is the diffusivity of one defect of charge +1 on a cell's network of hops, and the barrier is that of the lowest way across it. D at the edge is for the Fermi level at the conduction edge, if the proton freely becomes the cell's lowest hydride or, where that was searched, its lowest hydroxyl beside two trapped electrons, which are assumed not to move. It counts H's own three modes in each. A hydride can in fact hop, which may raise it by several decades where the (+1/−1) level is in the gap, while a lower form at −1 would lower it. For H⁺ in crystalline In₂O₃, HSE06's diffusivity at 450 °C was 6 times the measured one, within our bar of 30 times, but its activation energy was 44% (0.21 eV) too high, which misses our bar of 25%. In amorphous InGaZnO₄, HSE06's diffusivity (a geometric mean of eight cells) was off from four measured ones by a factor of 12 (from the logarithms' root mean square), within the bar of 30, being about 12 times too low at 100 °C and 19 times too high at 400. Its activation energy was 54% (0.44 eV) over the slope through those four, which misses the bar of 25%, and the other methods' were 46 to 68% over. The search was widened after the first comparison, in which HSE06 had a factor of 14 and 61%. The four are from one study, by way of a later paper's figure, of films rich in H whose ratio we took to be 1:1:1, and don't lie on one line: deuterium's slope up to 200 °C is 0.89 eV, and H's from 300 °C is 1.29. In crystalline ZnO, where we set no bar as measured slopes disagree, HSE06's diffusivity at 300 °C was about 85 times two measured ones, which traps may lower. Models of films' anneals and transistors' drift that were built on like calculations have missed their tests against measurements."}, {"for": ["In:W:Zn = 3:1:2, in cells of 155 atoms, cooled at 30 K/ps"], "about": "Plane-wave PAW DFT, in periodic amorphous cells of 52 to 72 metal atoms that a learned potential quenched and r²SCAN relaxed. r²SCAN found the structures, and the hybrids are single points there. DD-PBE0 has 1/ε∞ of exact exchange, and HISS is a double range-separated hybrid. \"HSE06, relaxed\" is no single point, but has each structure converged again in HSE06. The hybrids ran only at each cell's weightiest sites and saddles, of which there are mostly 10 to 25. The film wasn't annealed about the proton. At −1, H may be H⁻ on metal, or a hydroxyl beside two electrons that metals trap, which in In–Ga–Zn oxides is usually the lower. No search was made for single electrons on one or two W ions, which r²SCAN may not hold. The methods share their cells, so they can agree on a difference that is only the cells' scatter, and the margin is only about one standard error of a difference. D is the diffusivity of one defect of charge +1 on a cell's network of hops, and the barrier is that of the lowest way across it. D at the edge is for the Fermi level at the conduction edge, if the proton freely becomes the cell's lowest hydride or, where that was searched, its lowest hydroxyl beside two trapped electrons, which are assumed not to move. It counts H's own three modes in each. A hydride can in fact hop, which may raise it by several decades where the (+1/−1) level is in the gap, while a lower form at −1 would lower it. Nothing that this method gives for defects in this film has been checked against measurements. Against six measured amorphous oxides with Sn or Mg, HSE06's gaps were on average 31% too narrow, and HISS's and DD-PBE0's 12 and 15% off (root mean squares). What follows is of the same method in oxides of In, Ga and Zn alone. For H⁺ in crystalline In₂O₃, HSE06's diffusivity at 450 °C was 6 times the measured one, within our bar of 30 times, but its activation energy was 44% (0.21 eV) too high, which misses our bar of 25%. In amorphous InGaZnO₄, HSE06's diffusivity (a geometric mean of eight cells) was off from four measured ones by a factor of 12 (from the logarithms' root mean square), within the bar of 30, being about 12 times too low at 100 °C and 19 times too high at 400. Its activation energy was 54% (0.44 eV) over the slope through those four, which misses the bar of 25%, and the other methods' were 46 to 68% over. The search was widened after the first comparison, in which HSE06 had a factor of 14 and 61%. The four are from one study, by way of a later paper's figure, of films rich in H whose ratio we took to be 1:1:1, and don't lie on one line: deuterium's slope up to 200 °C is 0.89 eV, and H's from 300 °C is 1.29. In crystalline ZnO, where we set no bar as measured slopes disagree, HSE06's diffusivity at 300 °C was about 85 times two measured ones, which traps may lower. Models of films' anneals and transistors' drift that were built on like calculations have missed their tests against measurements."}], "members": [{"member": "In:Al:Zn = 3:1:2, in cells of 154 atoms, cooled at 30 K/ps", "note": "6 cells have it, and the standard error is about 0.06.", "r²SCAN": 1.33, "HSE06": 1.36, "DD-PBE0": 1.37, "HISS": 1.44, "HSE06, relaxed": 1.37}, {"member": "In:Ga:Zn = 3:1:2, in cells of 168 atoms, cooled at 10 K/ps", "note": "7 cells have it, and the standard error is about 0.06.", "r²SCAN": 1.24, "HSE06": 1.27, "DD-PBE0": 1.27, "HISS": 1.35, "HSE06, relaxed": 1.27}, {"member": "In:Si:Zn = 3:1:2, in cells of 145 atoms, cooled at 30 K/ps", "note": "6 cells have it, and the standard error is about 0.05.", "r²SCAN": 1.24, "HSE06": 1.23, "DD-PBE0": 1.24, "HISS": 1.32, "HSE06, relaxed": 1.24}, {"member": "In:Sn:Zn = 3:1:2, in cells of 145 atoms, cooled at 30 K/ps", "note": "6 cells have it, and the standard error is about 0.04.", "r²SCAN": 1.16, "HSE06": 1.18, "DD-PBE0": 1.19, "HISS": 1.24, "HSE06, relaxed": 1.18}, {"member": "In:Hf:Zn = 3:1:2, in cells of 145 atoms, cooled at 30 K/ps", "note": "6 cells have it, and the standard error is about 0.08.", "r²SCAN": 1.31, "HSE06": 1.31, "DD-PBE0": 1.31, "HISS": 1.37, "HSE06, relaxed": 1.3}, {"member": "In:W:Zn = 3:1:2, in cells of 155 atoms, cooled at 30 K/ps", "note": "6 cells have it, and the standard error is about 0.07.", "r²SCAN": 1.26, "HSE06": 1.27, "DD-PBE0": 1.28, "HISS": 1.34, "HSE06, relaxed": 1.28}], "agreement": {"margin": 0.12, "all methods": {"on_each_member's_sign": {"agree": 6, "disagree": 0}, "on_each_pair's_order": {"agree": 1, "disagree": 0, "too_close_to_tell": 14}}, "HSE06 against r²SCAN": {"on_each_member's_sign": {"agree": 6, "disagree": 0}, "on_each_pair's_order": {"agree": 2, "disagree": 0, "too_close_to_tell": 13}, "mean_difference": 0.0133, "mean_absolute_difference_as_percent_of_the_mean_size": 1.3, "mean_absolute_difference_in_changes_between_members_as_percent_of_their_mean_size": null}, "DD-PBE0 against r²SCAN": {"on_each_member's_sign": {"agree": 6, "disagree": 0}, "on_each_pair's_order": {"agree": 1, "disagree": 0, "too_close_to_tell": 14}, "mean_difference": 0.02, "mean_absolute_difference_as_percent_of_the_mean_size": 1.6, "mean_absolute_difference_in_changes_between_members_as_percent_of_their_mean_size": null}, "HISS against r²SCAN": {"on_each_member's_sign": {"agree": 6, "disagree": 0}, "on_each_pair's_order": {"agree": 2, "disagree": 0, "too_close_to_tell": 13}, "mean_difference": 0.0867, "mean_absolute_difference_as_percent_of_the_mean_size": 6.9, "mean_absolute_difference_in_changes_between_members_as_percent_of_their_mean_size": null}, "HSE06, relaxed against r²SCAN": {"on_each_member's_sign": {"agree": 6, "disagree": 0}, "on_each_pair's_order": {"agree": 1, "disagree": 0, "too_close_to_tell": 14}, "mean_difference": 0.0167, "mean_absolute_difference_as_percent_of_the_mean_size": 1.6, "mean_absolute_difference_in_changes_between_members_as_percent_of_their_mean_size": null}}}, {"quantity": "the mean over cells of the formation energy at charge +1 at the top of the lowest way of hops across a cell, with the Fermi level at the conduction edge, in eV", "methods_and_checks": [{"for": ["In:Al:Zn = 3:1:2, in cells of 154 atoms, cooled at 30 K/ps", "In:Si:Zn = 3:1:2, in cells of 145 atoms, cooled at 30 K/ps", "In:Sn:Zn = 3:1:2, in cells of 145 atoms, cooled at 30 K/ps", "In:Hf:Zn = 3:1:2, in cells of 145 atoms, cooled at 30 K/ps"], "about": "Plane-wave PAW DFT, in periodic amorphous cells of 52 to 72 metal atoms that a learned potential quenched and r²SCAN relaxed. r²SCAN found the structures, and the hybrids are single points there. DD-PBE0 has 1/ε∞ of exact exchange, and HISS is a double range-separated hybrid. \"HSE06, relaxed\" is no single point, but has each structure converged again in HSE06. The hybrids ran only at each cell's weightiest sites and saddles, of which there are mostly 10 to 25. The film wasn't annealed about the proton. At −1, H may be H⁻ on metal, or a hydroxyl beside two electrons that metals trap, which in In–Ga–Zn oxides is usually the lower. The methods share their cells, so they can agree on a difference that is only the cells' scatter, and the margin is only about one standard error of a difference. A formation energy has the Fermi level at the same method's conduction edge, with the atoms at rest, counts O from ½O₂ and H from ½H₂, and has Kumagai and Oba's correction for a charge's images, as the mean over the cell's converged structures at that charge. The level is the Fermi level at which the lowest forms that were found at the two charges tie, wherever they lie in the cell. It's counted from that edge, so one in the gap is negative. Nothing that this method gives for defects in this film has been checked against measurements. Against six measured amorphous oxides with Sn or Mg, HSE06's gaps were on average 31% too narrow, and HISS's and DD-PBE0's 12 and 15% off (root mean squares). What follows is of the same method in oxides of In, Ga and Zn alone. For H⁺ in crystalline In₂O₃, HSE06's diffusivity at 450 °C was 6 times the measured one, within our bar of 30 times, but its activation energy was 44% (0.21 eV) too high, which misses our bar of 25%. In amorphous InGaZnO₄, HSE06's diffusivity (a geometric mean of eight cells) was off from four measured ones by a factor of 12 (from the logarithms' root mean square), within the bar of 30, being about 12 times too low at 100 °C and 19 times too high at 400. Its activation energy was 54% (0.44 eV) over the slope through those four, which misses the bar of 25%, and the other methods' were 46 to 68% over. The search was widened after the first comparison, in which HSE06 had a factor of 14 and 61%. The four are from one study, by way of a later paper's figure, of films rich in H whose ratio we took to be 1:1:1, and don't lie on one line: deuterium's slope up to 200 °C is 0.89 eV, and H's from 300 °C is 1.29. In crystalline ZnO, where we set no bar as measured slopes disagree, HSE06's diffusivity at 300 °C was about 85 times two measured ones, which traps may lower. Models of films' anneals and transistors' drift that were built on like calculations have missed their tests against measurements."}, {"for": ["In:Ga:Zn = 3:1:2, in cells of 168 atoms, cooled at 10 K/ps"], "about": "Plane-wave PAW DFT, in periodic amorphous cells of about 72 metal atoms that a learned potential quenched and r²SCAN relaxed. r²SCAN found the structures, and the hybrids are single points there. DD-PBE0 has 1/ε∞ of exact exchange, and HISS is a double range-separated hybrid. \"HSE06, relaxed\" is no single point, but has each structure converged again in HSE06. The hybrids ran only at each cell's weightiest sites and saddles, of which there are mostly 10 to 25. The film wasn't annealed about the proton. At −1, H may be H⁻ on metal, or a hydroxyl beside two electrons that metals trap, which in In–Ga–Zn oxides is usually the lower. The methods share their cells, so they can agree on a difference that is only the cells' scatter, and the margin is only about one standard error of a difference. A formation energy has the Fermi level at the same method's conduction edge, with the atoms at rest, counts O from ½O₂ and H from ½H₂, and has Kumagai and Oba's correction for a charge's images, as the mean over the cell's converged structures at that charge. The level is the Fermi level at which the lowest forms that were found at the two charges tie, wherever they lie in the cell. It's counted from that edge, so one in the gap is negative. For H⁺ in crystalline In₂O₃, HSE06's diffusivity at 450 °C was 6 times the measured one, within our bar of 30 times, but its activation energy was 44% (0.21 eV) too high, which misses our bar of 25%. In amorphous InGaZnO₄, HSE06's diffusivity (a geometric mean of eight cells) was off from four measured ones by a factor of 12 (from the logarithms' root mean square), within the bar of 30, being about 12 times too low at 100 °C and 19 times too high at 400. Its activation energy was 54% (0.44 eV) over the slope through those four, which misses the bar of 25%, and the other methods' were 46 to 68% over. The search was widened after the first comparison, in which HSE06 had a factor of 14 and 61%. The four are from one study, by way of a later paper's figure, of films rich in H whose ratio we took to be 1:1:1, and don't lie on one line: deuterium's slope up to 200 °C is 0.89 eV, and H's from 300 °C is 1.29. In crystalline ZnO, where we set no bar as measured slopes disagree, HSE06's diffusivity at 300 °C was about 85 times two measured ones, which traps may lower. Models of films' anneals and transistors' drift that were built on like calculations have missed their tests against measurements."}, {"for": ["In:W:Zn = 3:1:2, in cells of 155 atoms, cooled at 30 K/ps"], "about": "Plane-wave PAW DFT, in periodic amorphous cells of 52 to 72 metal atoms that a learned potential quenched and r²SCAN relaxed. r²SCAN found the structures, and the hybrids are single points there. DD-PBE0 has 1/ε∞ of exact exchange, and HISS is a double range-separated hybrid. \"HSE06, relaxed\" is no single point, but has each structure converged again in HSE06. The hybrids ran only at each cell's weightiest sites and saddles, of which there are mostly 10 to 25. The film wasn't annealed about the proton. At −1, H may be H⁻ on metal, or a hydroxyl beside two electrons that metals trap, which in In–Ga–Zn oxides is usually the lower. No search was made for single electrons on one or two W ions, which r²SCAN may not hold. The methods share their cells, so they can agree on a difference that is only the cells' scatter, and the margin is only about one standard error of a difference. A formation energy has the Fermi level at the same method's conduction edge, with the atoms at rest, counts O from ½O₂ and H from ½H₂, and has Kumagai and Oba's correction for a charge's images, as the mean over the cell's converged structures at that charge. The level is the Fermi level at which the lowest forms that were found at the two charges tie, wherever they lie in the cell. It's counted from that edge, so one in the gap is negative. Nothing that this method gives for defects in this film has been checked against measurements. Against six measured amorphous oxides with Sn or Mg, HSE06's gaps were on average 31% too narrow, and HISS's and DD-PBE0's 12 and 15% off (root mean squares). What follows is of the same method in oxides of In, Ga and Zn alone. For H⁺ in crystalline In₂O₃, HSE06's diffusivity at 450 °C was 6 times the measured one, within our bar of 30 times, but its activation energy was 44% (0.21 eV) too high, which misses our bar of 25%. In amorphous InGaZnO₄, HSE06's diffusivity (a geometric mean of eight cells) was off from four measured ones by a factor of 12 (from the logarithms' root mean square), within the bar of 30, being about 12 times too low at 100 °C and 19 times too high at 400. Its activation energy was 54% (0.44 eV) over the slope through those four, which misses the bar of 25%, and the other methods' were 46 to 68% over. The search was widened after the first comparison, in which HSE06 had a factor of 14 and 61%. The four are from one study, by way of a later paper's figure, of films rich in H whose ratio we took to be 1:1:1, and don't lie on one line: deuterium's slope up to 200 °C is 0.89 eV, and H's from 300 °C is 1.29. In crystalline ZnO, where we set no bar as measured slopes disagree, HSE06's diffusivity at 300 °C was about 85 times two measured ones, which traps may lower. Models of films' anneals and transistors' drift that were built on like calculations have missed their tests against measurements."}], "members": [{"member": "In:Al:Zn = 3:1:2, in cells of 154 atoms, cooled at 30 K/ps", "note": "6 cells have it, and the standard error is about 0.02.", "r²SCAN": 0.08, "HSE06": 0.23, "DD-PBE0": 0.62, "HISS": 0.63, "HSE06, relaxed": 0.27}, {"member": "In:Ga:Zn = 3:1:2, in cells of 168 atoms, cooled at 10 K/ps", "note": "7 cells have it, and the standard error is about 0.05.", "r²SCAN": -0.23, "HSE06": -0.03, "DD-PBE0": 0.31, "HISS": 0.36, "HSE06, relaxed": 0.01}, {"member": "In:Si:Zn = 3:1:2, in cells of 145 atoms, cooled at 30 K/ps", "note": "6 cells have it, and the standard error is about 0.04.", "r²SCAN": 0.07, "HSE06": 0.24, "DD-PBE0": 0.66, "HISS": 0.59, "HSE06, relaxed": 0.29}, {"member": "In:Sn:Zn = 3:1:2, in cells of 145 atoms, cooled at 30 K/ps", "note": "6 cells have it, and the standard error is about 0.04.", "r²SCAN": -0.3, "HSE06": -0.15, "DD-PBE0": 0.16, "HISS": 0.22, "HSE06, relaxed": -0.12}, {"member": "In:Hf:Zn = 3:1:2, in cells of 145 atoms, cooled at 30 K/ps", "note": "6 cells have it, and the standard error is about 0.03.", "r²SCAN": 0.29, "HSE06": 0.43, "DD-PBE0": 0.75, "HISS": 0.77, "HSE06, relaxed": 0.46}, {"member": "In:W:Zn = 3:1:2, in cells of 155 atoms, cooled at 30 K/ps", "note": "6 cells have it, and the standard error is about 0.02.", "r²SCAN": 0.41, "HSE06": 0.61, "DD-PBE0": 0.95, "HISS": 0.94, "HSE06, relaxed": 0.65}], "agreement": {"margin": 0.07, "all methods": {"on_each_member's_sign": {"agree": 3, "disagree": 2, "too_close_to_tell": 1}, "on_each_pair's_order": {"agree": 13, "disagree": 0, "too_close_to_tell": 2}}, "HSE06 against r²SCAN": {"on_each_member's_sign": {"agree": 4, "disagree": 0, "too_close_to_tell": 2}, "on_each_pair's_order": {"agree": 13, "disagree": 0, "too_close_to_tell": 2}, "mean_difference": 0.168, "mean_absolute_difference_as_percent_of_the_mean_size": 73.2, "mean_absolute_difference_in_changes_between_members_as_percent_of_their_mean_size": 9.2}, "DD-PBE0 against r²SCAN": {"on_each_member's_sign": {"agree": 3, "disagree": 2, "too_close_to_tell": 1}, "on_each_pair's_order": {"agree": 13, "disagree": 0, "too_close_to_tell": 2}, "mean_difference": 0.522, "mean_absolute_difference_as_percent_of_the_mean_size": 226.8, "mean_absolute_difference_in_changes_between_members_as_percent_of_their_mean_size": 17.4}, "HISS against r²SCAN": {"on_each_member's_sign": {"agree": 3, "disagree": 2, "too_close_to_tell": 1}, "on_each_pair's_order": {"agree": 13, "disagree": 0, "too_close_to_tell": 2}, "mean_difference": 0.532, "mean_absolute_difference_as_percent_of_the_mean_size": 231.2, "mean_absolute_difference_in_changes_between_members_as_percent_of_their_mean_size": 12.7}, "HSE06, relaxed against r²SCAN": {"on_each_member's_sign": {"agree": 4, "disagree": 0, "too_close_to_tell": 2}, "on_each_pair's_order": {"agree": 13, "disagree": 0, "too_close_to_tell": 2}, "mean_difference": 0.207, "mean_absolute_difference_as_percent_of_the_mean_size": 89.9, "mean_absolute_difference_in_changes_between_members_as_percent_of_their_mean_size": 10.9}}}, {"quantity": "the mean over cells of log10 of D, in cm²/s, at 300 °C", "methods_and_checks": [{"for": ["In:Al:Zn = 3:1:2, in cells of 154 atoms, cooled at 30 K/ps", "In:Si:Zn = 3:1:2, in cells of 145 atoms, cooled at 30 K/ps", "In:Sn:Zn = 3:1:2, in cells of 145 atoms, cooled at 30 K/ps", "In:Hf:Zn = 3:1:2, in cells of 145 atoms, cooled at 30 K/ps"], "about": "Plane-wave PAW DFT, in periodic amorphous cells of 52 to 72 metal atoms that a learned potential quenched and r²SCAN relaxed. r²SCAN found the structures, and the hybrids are single points there. DD-PBE0 has 1/ε∞ of exact exchange, and HISS is a double range-separated hybrid. \"HSE06, relaxed\" is no single point, but has each structure converged again in HSE06. The hybrids ran only at each cell's weightiest sites and saddles, of which there are mostly 10 to 25. The film wasn't annealed about the proton. At −1, H may be H⁻ on metal, or a hydroxyl beside two electrons that metals trap, which in In–Ga–Zn oxides is usually the lower. The methods share their cells, so they can agree on a difference that is only the cells' scatter, and the margin is only about one standard error of a difference. D is the diffusivity of one defect of charge +1 on a cell's network of hops, and the barrier is that of the lowest way across it. D at the edge is for the Fermi level at the conduction edge, if the proton freely becomes the cell's lowest hydride or, where that was searched, its lowest hydroxyl beside two trapped electrons, which are assumed not to move. It counts H's own three modes in each. A hydride can in fact hop, which may raise it by several decades where the (+1/−1) level is in the gap, while a lower form at −1 would lower it. Nothing that this method gives for defects in this film has been checked against measurements. Against six measured amorphous oxides with Sn or Mg, HSE06's gaps were on average 31% too narrow, and HISS's and DD-PBE0's 12 and 15% off (root mean squares). What follows is of the same method in oxides of In, Ga and Zn alone. For H⁺ in crystalline In₂O₃, HSE06's diffusivity at 450 °C was 6 times the measured one, within our bar of 30 times, but its activation energy was 44% (0.21 eV) too high, which misses our bar of 25%. In amorphous InGaZnO₄, HSE06's diffusivity (a geometric mean of eight cells) was off from four measured ones by a factor of 12 (from the logarithms' root mean square), within the bar of 30, being about 12 times too low at 100 °C and 19 times too high at 400. Its activation energy was 54% (0.44 eV) over the slope through those four, which misses the bar of 25%, and the other methods' were 46 to 68% over. The search was widened after the first comparison, in which HSE06 had a factor of 14 and 61%. The four are from one study, by way of a later paper's figure, of films rich in H whose ratio we took to be 1:1:1, and don't lie on one line: deuterium's slope up to 200 °C is 0.89 eV, and H's from 300 °C is 1.29. In crystalline ZnO, where we set no bar as measured slopes disagree, HSE06's diffusivity at 300 °C was about 85 times two measured ones, which traps may lower. Models of films' anneals and transistors' drift that were built on like calculations have missed their tests against measurements."}, {"for": ["In:Ga:Zn = 3:1:2, in cells of 168 atoms, cooled at 10 K/ps"], "about": "Plane-wave PAW DFT, in periodic amorphous cells of about 72 metal atoms that a learned potential quenched and r²SCAN relaxed. r²SCAN found the structures, and the hybrids are single points there. DD-PBE0 has 1/ε∞ of exact exchange, and HISS is a double range-separated hybrid. \"HSE06, relaxed\" is no single point, but has each structure converged again in HSE06. The hybrids ran only at each cell's weightiest sites and saddles, of which there are mostly 10 to 25. The film wasn't annealed about the proton. At −1, H may be H⁻ on metal, or a hydroxyl beside two electrons that metals trap, which in In–Ga–Zn oxides is usually the lower. The methods share their cells, so they can agree on a difference that is only the cells' scatter, and the margin is only about one standard error of a difference. D is the diffusivity of one defect of charge +1 on a cell's network of hops, and the barrier is that of the lowest way across it. D at the edge is for the Fermi level at the conduction edge, if the proton freely becomes the cell's lowest hydride or, where that was searched, its lowest hydroxyl beside two trapped electrons, which are assumed not to move. It counts H's own three modes in each. A hydride can in fact hop, which may raise it by several decades where the (+1/−1) level is in the gap, while a lower form at −1 would lower it. For H⁺ in crystalline In₂O₃, HSE06's diffusivity at 450 °C was 6 times the measured one, within our bar of 30 times, but its activation energy was 44% (0.21 eV) too high, which misses our bar of 25%. In amorphous InGaZnO₄, HSE06's diffusivity (a geometric mean of eight cells) was off from four measured ones by a factor of 12 (from the logarithms' root mean square), within the bar of 30, being about 12 times too low at 100 °C and 19 times too high at 400. Its activation energy was 54% (0.44 eV) over the slope through those four, which misses the bar of 25%, and the other methods' were 46 to 68% over. The search was widened after the first comparison, in which HSE06 had a factor of 14 and 61%. The four are from one study, by way of a later paper's figure, of films rich in H whose ratio we took to be 1:1:1, and don't lie on one line: deuterium's slope up to 200 °C is 0.89 eV, and H's from 300 °C is 1.29. In crystalline ZnO, where we set no bar as measured slopes disagree, HSE06's diffusivity at 300 °C was about 85 times two measured ones, which traps may lower. Models of films' anneals and transistors' drift that were built on like calculations have missed their tests against measurements."}, {"for": ["In:W:Zn = 3:1:2, in cells of 155 atoms, cooled at 30 K/ps"], "about": "Plane-wave PAW DFT, in periodic amorphous cells of 52 to 72 metal atoms that a learned potential quenched and r²SCAN relaxed. r²SCAN found the structures, and the hybrids are single points there. DD-PBE0 has 1/ε∞ of exact exchange, and HISS is a double range-separated hybrid. \"HSE06, relaxed\" is no single point, but has each structure converged again in HSE06. The hybrids ran only at each cell's weightiest sites and saddles, of which there are mostly 10 to 25. The film wasn't annealed about the proton. At −1, H may be H⁻ on metal, or a hydroxyl beside two electrons that metals trap, which in In–Ga–Zn oxides is usually the lower. No search was made for single electrons on one or two W ions, which r²SCAN may not hold. The methods share their cells, so they can agree on a difference that is only the cells' scatter, and the margin is only about one standard error of a difference. D is the diffusivity of one defect of charge +1 on a cell's network of hops, and the barrier is that of the lowest way across it. D at the edge is for the Fermi level at the conduction edge, if the proton freely becomes the cell's lowest hydride or, where that was searched, its lowest hydroxyl beside two trapped electrons, which are assumed not to move. It counts H's own three modes in each. A hydride can in fact hop, which may raise it by several decades where the (+1/−1) level is in the gap, while a lower form at −1 would lower it. Nothing that this method gives for defects in this film has been checked against measurements. Against six measured amorphous oxides with Sn or Mg, HSE06's gaps were on average 31% too narrow, and HISS's and DD-PBE0's 12 and 15% off (root mean squares). What follows is of the same method in oxides of In, Ga and Zn alone. For H⁺ in crystalline In₂O₃, HSE06's diffusivity at 450 °C was 6 times the measured one, within our bar of 30 times, but its activation energy was 44% (0.21 eV) too high, which misses our bar of 25%. In amorphous InGaZnO₄, HSE06's diffusivity (a geometric mean of eight cells) was off from four measured ones by a factor of 12 (from the logarithms' root mean square), within the bar of 30, being about 12 times too low at 100 °C and 19 times too high at 400. Its activation energy was 54% (0.44 eV) over the slope through those four, which misses the bar of 25%, and the other methods' were 46 to 68% over. The search was widened after the first comparison, in which HSE06 had a factor of 14 and 61%. The four are from one study, by way of a later paper's figure, of films rich in H whose ratio we took to be 1:1:1, and don't lie on one line: deuterium's slope up to 200 °C is 0.89 eV, and H's from 300 °C is 1.29. In crystalline ZnO, where we set no bar as measured slopes disagree, HSE06's diffusivity at 300 °C was about 85 times two measured ones, which traps may lower. Models of films' anneals and transistors' drift that were built on like calculations have missed their tests against measurements."}], "members": [{"member": "In:Al:Zn = 3:1:2, in cells of 154 atoms, cooled at 30 K/ps", "note": "6 cells have it, and the standard error is about 0.5.", "r²SCAN": -12.6, "HSE06": -12.6, "DD-PBE0": -12.6, "HISS": -13.0, "HSE06, relaxed": -12.6}, {"member": "In:Ga:Zn = 3:1:2, in cells of 168 atoms, cooled at 10 K/ps", "note": "7 cells have it, and the standard error is about 0.4.", "r²SCAN": -12.0, "HSE06": -12.0, "DD-PBE0": -12.0, "HISS": -12.3, "HSE06, relaxed": -11.9}, {"member": "In:Si:Zn = 3:1:2, in cells of 145 atoms, cooled at 30 K/ps", "note": "6 cells have it, and the standard error is about 0.3.", "r²SCAN": -11.9, "HSE06": -12.0, "DD-PBE0": -12.0, "HISS": -12.3, "HSE06, relaxed": -11.9}, {"member": "In:Sn:Zn = 3:1:2, in cells of 145 atoms, cooled at 30 K/ps", "note": "6 cells have it, and the standard error is about 0.3.", "r²SCAN": -11.6, "HSE06": -11.6, "DD-PBE0": -11.6, "HISS": -11.9, "HSE06, relaxed": -11.5}, {"member": "In:Hf:Zn = 3:1:2, in cells of 145 atoms, cooled at 30 K/ps", "note": "6 cells have it, and the standard error is about 0.7.", "r²SCAN": -12.7, "HSE06": -12.7, "DD-PBE0": -12.7, "HISS": -13.1, "HSE06, relaxed": -12.7}, {"member": "In:W:Zn = 3:1:2, in cells of 155 atoms, cooled at 30 K/ps", "note": "6 cells have it, and the standard error is about 0.7.", "r²SCAN": -12.4, "HSE06": -12.1, "DD-PBE0": -12.2, "HISS": -12.6, "HSE06, relaxed": -12.2}], "agreement": {"margin": 0.95, "all methods": {"on_each_member's_sign": {"agree": 6, "disagree": 0}, "on_each_pair's_order": {"agree": 2, "disagree": 0, "too_close_to_tell": 13}}, "HSE06 against r²SCAN": {"on_each_member's_sign": {"agree": 6, "disagree": 0}, "on_each_pair's_order": {"agree": 2, "disagree": 0, "too_close_to_tell": 13}, "mean_difference": 0.0333, "mean_absolute_difference_as_percent_of_the_mean_size": 0.5, "mean_absolute_difference_in_changes_between_members_as_percent_of_their_mean_size": null}, "DD-PBE0 against r²SCAN": {"on_each_member's_sign": {"agree": 6, "disagree": 0}, "on_each_pair's_order": {"agree": 2, "disagree": 0, "too_close_to_tell": 13}, "mean_difference": 0.0167, "mean_absolute_difference_as_percent_of_the_mean_size": 0.4, "mean_absolute_difference_in_changes_between_members_as_percent_of_their_mean_size": null}, "HISS against r²SCAN": {"on_each_member's_sign": {"agree": 6, "disagree": 0}, "on_each_pair's_order": {"agree": 2, "disagree": 0, "too_close_to_tell": 13}, "mean_difference": -0.333, "mean_absolute_difference_as_percent_of_the_mean_size": 2.7, "mean_absolute_difference_in_changes_between_members_as_percent_of_their_mean_size": null}, "HSE06, relaxed against r²SCAN": {"on_each_member's_sign": {"agree": 6, "disagree": 0}, "on_each_pair's_order": {"agree": 2, "disagree": 0, "too_close_to_tell": 13}, "mean_difference": 0.0667, "mean_absolute_difference_as_percent_of_the_mean_size": 0.5, "mean_absolute_difference_in_changes_between_members_as_percent_of_their_mean_size": null}}}, {"quantity": "the mean over cells of log10 of D at the edge, in cm²/s, at 300 °C", "methods_and_checks": [{"for": ["In:Al:Zn = 3:1:2, in cells of 154 atoms, cooled at 30 K/ps", "In:Si:Zn = 3:1:2, in cells of 145 atoms, cooled at 30 K/ps", "In:Sn:Zn = 3:1:2, in cells of 145 atoms, cooled at 30 K/ps", "In:Hf:Zn = 3:1:2, in cells of 145 atoms, cooled at 30 K/ps"], "about": "Plane-wave PAW DFT, in periodic amorphous cells of 52 to 72 metal atoms that a learned potential quenched and r²SCAN relaxed. r²SCAN found the structures, and the hybrids are single points there. DD-PBE0 has 1/ε∞ of exact exchange, and HISS is a double range-separated hybrid. \"HSE06, relaxed\" is no single point, but has each structure converged again in HSE06. The hybrids ran only at each cell's weightiest sites and saddles, of which there are mostly 10 to 25. The film wasn't annealed about the proton. At −1, H may be H⁻ on metal, or a hydroxyl beside two electrons that metals trap, which in In–Ga–Zn oxides is usually the lower. The methods share their cells, so they can agree on a difference that is only the cells' scatter, and the margin is only about one standard error of a difference. D is the diffusivity of one defect of charge +1 on a cell's network of hops, and the barrier is that of the lowest way across it. D at the edge is for the Fermi level at the conduction edge, if the proton freely becomes the cell's lowest hydride or, where that was searched, its lowest hydroxyl beside two trapped electrons, which are assumed not to move. It counts H's own three modes in each. A hydride can in fact hop, which may raise it by several decades where the (+1/−1) level is in the gap, while a lower form at −1 would lower it. Nothing that this method gives for defects in this film has been checked against measurements. Against six measured amorphous oxides with Sn or Mg, HSE06's gaps were on average 31% too narrow, and HISS's and DD-PBE0's 12 and 15% off (root mean squares). What follows is of the same method in oxides of In, Ga and Zn alone. For H⁺ in crystalline In₂O₃, HSE06's diffusivity at 450 °C was 6 times the measured one, within our bar of 30 times, but its activation energy was 44% (0.21 eV) too high, which misses our bar of 25%. In amorphous InGaZnO₄, HSE06's diffusivity (a geometric mean of eight cells) was off from four measured ones by a factor of 12 (from the logarithms' root mean square), within the bar of 30, being about 12 times too low at 100 °C and 19 times too high at 400. Its activation energy was 54% (0.44 eV) over the slope through those four, which misses the bar of 25%, and the other methods' were 46 to 68% over. The search was widened after the first comparison, in which HSE06 had a factor of 14 and 61%. The four are from one study, by way of a later paper's figure, of films rich in H whose ratio we took to be 1:1:1, and don't lie on one line: deuterium's slope up to 200 °C is 0.89 eV, and H's from 300 °C is 1.29. In crystalline ZnO, where we set no bar as measured slopes disagree, HSE06's diffusivity at 300 °C was about 85 times two measured ones, which traps may lower. Models of films' anneals and transistors' drift that were built on like calculations have missed their tests against measurements."}, {"for": ["In:Ga:Zn = 3:1:2, in cells of 168 atoms, cooled at 10 K/ps"], "about": "Plane-wave PAW DFT, in periodic amorphous cells of about 72 metal atoms that a learned potential quenched and r²SCAN relaxed. r²SCAN found the structures, and the hybrids are single points there. DD-PBE0 has 1/ε∞ of exact exchange, and HISS is a double range-separated hybrid. \"HSE06, relaxed\" is no single point, but has each structure converged again in HSE06. The hybrids ran only at each cell's weightiest sites and saddles, of which there are mostly 10 to 25. The film wasn't annealed about the proton. At −1, H may be H⁻ on metal, or a hydroxyl beside two electrons that metals trap, which in In–Ga–Zn oxides is usually the lower. The methods share their cells, so they can agree on a difference that is only the cells' scatter, and the margin is only about one standard error of a difference. D is the diffusivity of one defect of charge +1 on a cell's network of hops, and the barrier is that of the lowest way across it. D at the edge is for the Fermi level at the conduction edge, if the proton freely becomes the cell's lowest hydride or, where that was searched, its lowest hydroxyl beside two trapped electrons, which are assumed not to move. It counts H's own three modes in each. A hydride can in fact hop, which may raise it by several decades where the (+1/−1) level is in the gap, while a lower form at −1 would lower it. For H⁺ in crystalline In₂O₃, HSE06's diffusivity at 450 °C was 6 times the measured one, within our bar of 30 times, but its activation energy was 44% (0.21 eV) too high, which misses our bar of 25%. In amorphous InGaZnO₄, HSE06's diffusivity (a geometric mean of eight cells) was off from four measured ones by a factor of 12 (from the logarithms' root mean square), within the bar of 30, being about 12 times too low at 100 °C and 19 times too high at 400. Its activation energy was 54% (0.44 eV) over the slope through those four, which misses the bar of 25%, and the other methods' were 46 to 68% over. The search was widened after the first comparison, in which HSE06 had a factor of 14 and 61%. The four are from one study, by way of a later paper's figure, of films rich in H whose ratio we took to be 1:1:1, and don't lie on one line: deuterium's slope up to 200 °C is 0.89 eV, and H's from 300 °C is 1.29. In crystalline ZnO, where we set no bar as measured slopes disagree, HSE06's diffusivity at 300 °C was about 85 times two measured ones, which traps may lower. Models of films' anneals and transistors' drift that were built on like calculations have missed their tests against measurements."}, {"for": ["In:W:Zn = 3:1:2, in cells of 155 atoms, cooled at 30 K/ps"], "about": "Plane-wave PAW DFT, in periodic amorphous cells of 52 to 72 metal atoms that a learned potential quenched and r²SCAN relaxed. r²SCAN found the structures, and the hybrids are single points there. DD-PBE0 has 1/ε∞ of exact exchange, and HISS is a double range-separated hybrid. \"HSE06, relaxed\" is no single point, but has each structure converged again in HSE06. The hybrids ran only at each cell's weightiest sites and saddles, of which there are mostly 10 to 25. The film wasn't annealed about the proton. At −1, H may be H⁻ on metal, or a hydroxyl beside two electrons that metals trap, which in In–Ga–Zn oxides is usually the lower. No search was made for single electrons on one or two W ions, which r²SCAN may not hold. The methods share their cells, so they can agree on a difference that is only the cells' scatter, and the margin is only about one standard error of a difference. D is the diffusivity of one defect of charge +1 on a cell's network of hops, and the barrier is that of the lowest way across it. D at the edge is for the Fermi level at the conduction edge, if the proton freely becomes the cell's lowest hydride or, where that was searched, its lowest hydroxyl beside two trapped electrons, which are assumed not to move. It counts H's own three modes in each. A hydride can in fact hop, which may raise it by several decades where the (+1/−1) level is in the gap, while a lower form at −1 would lower it. Nothing that this method gives for defects in this film has been checked against measurements. Against six measured amorphous oxides with Sn or Mg, HSE06's gaps were on average 31% too narrow, and HISS's and DD-PBE0's 12 and 15% off (root mean squares). What follows is of the same method in oxides of In, Ga and Zn alone. For H⁺ in crystalline In₂O₃, HSE06's diffusivity at 450 °C was 6 times the measured one, within our bar of 30 times, but its activation energy was 44% (0.21 eV) too high, which misses our bar of 25%. In amorphous InGaZnO₄, HSE06's diffusivity (a geometric mean of eight cells) was off from four measured ones by a factor of 12 (from the logarithms' root mean square), within the bar of 30, being about 12 times too low at 100 °C and 19 times too high at 400. Its activation energy was 54% (0.44 eV) over the slope through those four, which misses the bar of 25%, and the other methods' were 46 to 68% over. The search was widened after the first comparison, in which HSE06 had a factor of 14 and 61%. The four are from one study, by way of a later paper's figure, of films rich in H whose ratio we took to be 1:1:1, and don't lie on one line: deuterium's slope up to 200 °C is 0.89 eV, and H's from 300 °C is 1.29. In crystalline ZnO, where we set no bar as measured slopes disagree, HSE06's diffusivity at 300 °C was about 85 times two measured ones, which traps may lower. Models of films' anneals and transistors' drift that were built on like calculations have missed their tests against measurements."}], "members": [{"member": "In:Al:Zn = 3:1:2, in cells of 154 atoms, cooled at 30 K/ps", "note": "6 cells have it, and the standard error is about 0.5.", "r²SCAN": -12.6, "HSE06": -12.6, "DD-PBE0": -12.6, "HISS": -13.0, "HSE06, relaxed": -12.6}, {"member": "In:Ga:Zn = 3:1:2, in cells of 168 atoms, cooled at 10 K/ps", "note": "7 cells have it, and the standard error is about 0.4.", "r²SCAN": -12.0, "HSE06": -12.0, "DD-PBE0": -12.0, "HISS": -12.3, "HSE06, relaxed": -11.9}, {"member": "In:Si:Zn = 3:1:2, in cells of 145 atoms, cooled at 30 K/ps", "note": "6 cells have it, and the standard error is about 0.3.", "r²SCAN": -11.9, "HSE06": -12.0, "DD-PBE0": -12.5, "HISS": -12.4, "HSE06, relaxed": -11.9}, {"member": "In:Sn:Zn = 3:1:2, in cells of 145 atoms, cooled at 30 K/ps", "note": "6 cells have it, and the standard error is about 0.3.", "r²SCAN": -11.6, "HSE06": -11.6, "DD-PBE0": -11.6, "HISS": -11.9, "HSE06, relaxed": -11.5}, {"member": "In:Hf:Zn = 3:1:2, in cells of 145 atoms, cooled at 30 K/ps", "note": "6 cells have it, and the standard error is about 0.8.", "r²SCAN": -12.7, "HSE06": -12.7, "DD-PBE0": -14.2, "HISS": -14.4, "HSE06, relaxed": -12.7}, {"member": "In:W:Zn = 3:1:2, in cells of 155 atoms, cooled at 30 K/ps", "note": "6 cells have it, and the standard error is about 1.4.", "r²SCAN": -12.9, "HSE06": -14.7, "DD-PBE0": -19.4, "HISS": -19.2, "HSE06, relaxed": -14.9}], "agreement": {"margin": 1.99, "all methods": {"on_each_member's_sign": {"agree": 6, "disagree": 0}, "on_each_pair's_order": {"agree": 0, "disagree": 0, "too_close_to_tell": 15}}, "HSE06 against r²SCAN": {"on_each_member's_sign": {"agree": 6, "disagree": 0}, "on_each_pair's_order": {"agree": 0, "disagree": 0, "too_close_to_tell": 15}, "mean_difference": -0.317, "mean_absolute_difference_as_percent_of_the_mean_size": 2.6, "mean_absolute_difference_in_changes_between_members_as_percent_of_their_mean_size": null}, "DD-PBE0 against r²SCAN": {"on_each_member's_sign": {"agree": 6, "disagree": 0}, "on_each_pair's_order": {"agree": 0, "disagree": 0, "too_close_to_tell": 15}, "mean_difference": -1.43, "mean_absolute_difference_as_percent_of_the_mean_size": 11.7, "mean_absolute_difference_in_changes_between_members_as_percent_of_their_mean_size": null}, "HISS against r²SCAN": {"on_each_member's_sign": {"agree": 6, "disagree": 0}, "on_each_pair's_order": {"agree": 0, "disagree": 0, "too_close_to_tell": 15}, "mean_difference": -1.58, "mean_absolute_difference_as_percent_of_the_mean_size": 12.9, "mean_absolute_difference_in_changes_between_members_as_percent_of_their_mean_size": null}, "HSE06, relaxed against r²SCAN": {"on_each_member's_sign": {"agree": 6, "disagree": 0}, "on_each_pair's_order": {"agree": 0, "disagree": 0, "too_close_to_tell": 15}, "mean_difference": -0.3, "mean_absolute_difference_as_percent_of_the_mean_size": 3.0, "mean_absolute_difference_in_changes_between_members_as_percent_of_their_mean_size": null}}}]}